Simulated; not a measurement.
{"formula": "Ti5FeNi4", "space_group": "P4/mmm", "property": "electric field gradients and quadrupole couplings", "method": {"name": "r²SCAN", "program": "our DFT code", "known_error": "In our tests on 74 crystals, none a known magnet or with a U, 83 quadrupole couplings lay typically 10% from the measured ones, but small ones can be far off, and in four salts with nearly degenerate d orbitals Fe's Mössbauer splittings were mostly 1.6 to 3 times too large."}, "notes": ["The gradients are for atoms at rest. Vzz is the tensor's principal value of largest size. A coupling is the size of eQVzz/h, for the isotope's tabulated quadrupole moment Q (Stone, IAEA, INDC(NDS)-0833, 2021). A site's number counts its element's sites in the structure's order.", "The gradients are those of the magnetic state, whose order, uneven filling of the orbitals or slight distortion can give a site a gradient or an asymmetry that the structure's symmetry forbids. Where it makes a site's atoms differ, the largest is given. An NQR line leaves out the hyperfine field of that order, which would split it.", "The remaining notes are on the crystal's structure and ground state.", "r²SCAN puts the magnetic metals Cr, Fe and Co too low in energy beside many of their compounds, so one that has been made can seem unstable, most of all where that element is among its competing phases.", "r²SCAN can give a metal moments that are too large, or that the real one lacks, and can choose the wrong order."], "caution": "Some of these results are doubtful; see the notes after them.", "structure": {"cell": {"a": 2.926, "c": 15.609}, "sites": [["Ti", "1a", 0, 0, 0], ["Ti", "2g", 0, 0, 0.2023], ["Ti", "2g", 0, 0, 0.4048], ["Fe", "1d", 0.5, 0.5, 0.5], ["Ni", "2h", 0.5, 0.5, 0.0904], ["Ni", "2h", 0.5, 0.5, 0.3123]], "relaxed_in": "r²SCAN", "starting_structure": "a calculated one from the Alexandria database"}, "values": {"sites": {"Ti1": {"Vzz_1e21_V_per_m2": 1.01, "asymmetry": 0.0, "Vzz_axis": "along c", "isotope": "49Ti", "quadrupole_coupling_size_MHz": 6.03, "highest_NQR_line_MHz": 1.29}, "Ti2": {"Vzz_1e21_V_per_m2": -0.38, "asymmetry": 0.0, "Vzz_axis": "along c", "isotope": "49Ti", "quadrupole_coupling_size_MHz": 2.26, "highest_NQR_line_MHz": 0.484}, "Ti3": {"Vzz_1e21_V_per_m2": 0.64, "asymmetry": 0.0, "Vzz_axis": "along c", "isotope": "49Ti", "quadrupole_coupling_size_MHz": 3.82, "highest_NQR_line_MHz": 0.818}, "Fe": {"Vzz_1e21_V_per_m2": -0.01}, "Ni1": {"Vzz_1e21_V_per_m2": -2.19, "asymmetry": 0.0, "isotope": "61Ni", "quadrupole_coupling_size_MHz": 8.58, "highest_NQR_line_MHz": 4.29}, "Ni2": {"Vzz_1e21_V_per_m2": -1.38, "asymmetry": 0.0, "isotope": "61Ni", "quadrupole_coupling_size_MHz": 5.41, "highest_NQR_line_MHz": 2.71}}}, "ground_state": {"method": "r²SCAN", "program": "our DFT code", "energy_above_hull_meV_per_atom": 49, "magnetic_order": "antiferromagnetic", "kind_of_order_is_decided_in_this_method": false}, "notes_on_the_results": {"notes": ["The gradient at Ni1 and Ni2 is less sure than the known error says. In our repeats of gradients over 0.3 × 10²¹ V/m² that passed our other checks, our DFT code's and VASP's sizes differed by over a quarter at 17 of 48 sites of Ni and 12 of 44 of Ir, against 4% of all others.", "At Fe, Ni1 and Ni2, a coarser mesh of k-points may change the gradient by up to a quarter, or by 0.04 × 10²¹ V/m² where it is small.", "At Fe the asymmetry comes out as 0.00. Only Vzz is given as a value, and it shows only that the gradient is near zero, since in a metal so small a one may be mostly the k-mesh's noise.", "The remaining notes are on the crystal's structure and ground state.", "The magnetic order is undecided, since the lowest states are too close to rank with confidence."]}, "run_times": {"this_property": ["Our DFT code, r²SCAN single point with electric field gradients (20 atoms, 676 k-points, spin-polarised): 18 min on 32 vCPUs (Intel Xeon).", "Our DFT code, r²SCAN single point with electric field gradients (20 atoms, 324 k-points, spin-polarised): 83 s on 16 vCPUs (AMD EPYC).", "Together these used 10 vCPU-hours."]}}